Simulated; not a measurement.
{"material": "amorphous TiO₂ on Ge", "family": "amorphous insulators on silicon, germanium and other cubic channels", "design": {"channel": "Ge", "host": "Ti", "guest": null, "share": 0.2, "nitrogen": 0}, "what": "band alignment of amorphous TiO₂ and Ge(001), as the mean of 10 stacks", "method": "A stack is periodic, with two abrupt interfaces on Ge(001), and has no native oxide, interlayer or hydrogen. No fixed charge is added. The insulator has just enough extra anions to take the electrons of the faces' cut bonds. The insulator was melted and quenched between the faces by the learned potential PET-MAD, with every mass set to 25 u, under restraints that keep the channel whole, its back bonds free of anions, the anions apart and the film unpolarised. Then r²SCAN relaxed it for up to about eight steps at one k-point, with the channel's inner planes held, and lined up the two sides by the potentials at their atoms. The insulator's edges are medians over 6 cells of the glass alone, which PET-MAD quenched and r²SCAN relaxed. They are from PBE0 with 1/ε∞ of exact exchange, in one snapshot of PET-MAD's zero-point and 300 K vibrations. The channel's edges are HSE06's at r²SCAN's lattice, with the valence edge raised as spin–orbit coupling raises r²SCAN's. The code is our DFT code, but for the channel's lattice and spin–orbit shift and the glass's ε∞, which are VASP's. VASP is version 6.6.1, in our patched build r9 for the channel, and our patched build r10 for the permittivity. Stacks and cells of the glass are tested by their structures, with limits of our own, and those that fail are left out of the means. A stack fails if no chain of bonds leads through its insulator, if it holds a molecule of N₂, or if it partly crystallised. A cell of the glass fails for either of the last two reasons, and also counts as partly crystallised if neighbouring cations' bond-order vectors q₆ overlap by over 0.5 on average. One with a bond between two anions is also run in r²SCAN on 2×2×2 k-points, and fails unless it has a gap of at least 0.5 eV there. Any that fail several tests are counted under only one. The method's own check against measurements was made without these tests. In 4 of the 6 cells of the glass that count, the conduction edge passes over a different number of empty levels in the snapshot than at rest, so its shift with the vibrations is partly a change of level. PET-MAD gives forces in two ways, as the gradient of its energy and by a quicker direct prediction, which needn't agree with it. The glass alone was quenched with the gradient. The stacks, and the glasses in the method's own check against measurements, were quenched with the direct forces. On average, the middles of the stacks' films are 96% as dense as the glass. In 1 of the 10 stacks that count, the potential bends inside the channel as if that had lost electrons to the film. The optical permittivity is from r²SCAN in VASP.", "check_against_measurements": {"summary": "This method failed its check, against internal photoemission from one group on 12 channels and photoemission from seven groups on silicon. Between channels, a change in the insulator's conduction edge over the channel's valence edge was 0.68 eV off (root mean square), where 0.5 was allowed and predicting no change gives 0.70. A change of insulator was 0.69 eV off for electrons, against 0.64, and 0.87 for holes, against 0.92. Without silica, both were about twice as far off as predicting no change. Against internal photoemission, the conduction edges of insulators other than silica lay 0.5 eV too low on silicon, on average, and 0.5 eV too high on germanium. Barriers for holes were 0.7 eV too high on average, and Al₂O₃'s and HfO₂'s on silicon 0.9 to 2.3 eV too high. Nine of the alloy channels weren't compared, SiGe among them. The channel's gap, which the barrier for electrons subtracts, is unchecked, as are the density, the permittivity and the bonds.", "properties": {}}, "caveats": ["The potential feels no long-range field, and it sets where the ions near the interface end up, and so the interface's dipole. Melting eight pairs again in r²SCAN moved their mean barriers by up to 0.7 eV, and the standard errors leave that out.", "A stack has a gap if r²SCAN gives it over 0.3 eV at its one k-point. The others are averaged in, and the mean is unsound if they are the majority.", "By our own rule, a cell is partly crystallised if its cations' strongest Bragg peak is over half a perfect crystal's. Glassy ones have 0.15 to 0.4 of it, and some lie between.", "The hybrid's gaps of these glasses can miss those of real films by about 2 eV either way. Silica's is 9.9 eV against a measured 8.9 (Afanas'ev and Stesmans, 2000)."], "percent_of_stacks_with_a_gap": 100.0, "channel_gap_ev": 0.618, "values": {"electron_barrier_ev": 1.022, "hole_barrier_ev": 3.176, "insulator_gap_ev": 4.816, "density_g_cm3": 3.211, "optical_permittivity": 4.547}, "standard_errors_of_sampling": {"electron_barrier_ev": 0.055, "hole_barrier_ev": 0.073, "insulator_gap_ev": 0.05, "density_g_cm3": 0.07, "optical_permittivity": 0.113}, "standard_deviation_between_stacks_ev": 0.154, "with_the_glass_edges_from": {"r2scan": {"electron_barrier_ev": 0.277, "hole_barrier_ev": 2.424}, "hse06": {"electron_barrier_ev": 0.82, "hole_barrier_ev": 3.062}, "dielectric_dependent_pbe0_at_rest": {"electron_barrier_ev": 1.073, "hole_barrier_ev": 3.296}}, "tests_of_the_structures": {"stacks": {"calculated": 10, "passed": 10}, "cells_of_the_glass": {"calculated": 6, "passed": 6}}, "definitions": "The barrier for holes is the channel's valence edge less the insulator's, and that for electrons is the insulator's conduction edge less the channel's. By our own rule, the glass's valence edge passes over one filled level for every 20 anions, which in oxides usually puts it 0.2 to 0.7 eV under the highest, and with nitrogen can put it further. Its conduction edge passes over up to as many empty levels that are spread over fewer than ten atoms.", "run_times": ["r²SCAN and HSE06 on the channel's crystal in our DFT code (8 atoms): 44 s on 16 vCPUs (Intel Xeon).", "melt and quench of the insulator on the channel with PET-MAD, 10 runs (230 atoms): 546 to 1,151 s each on 16 vCPUs (AMD EPYC, Intel Xeon).", "r²SCAN relaxation of the stack in our DFT code, 10 runs (230 atoms): 224 to 449 s each on 16 vCPUs (AMD EPYC, Intel Xeon).", "melt, quench and vibrations of the glass with PET-MAD, on its energy's gradient, 6 runs (105 atoms): 2,261 to 3,244 s each on 4 vCPUs (Intel Xeon).", "r²SCAN relaxation of the glass in our DFT code, 6 runs (105 atoms): 160 to 539 s each on 16 vCPUs (AMD EPYC).", "levels of the glass in our DFT code, once with HSE06 and twice with dielectric-dependent PBE0, 6 runs (105 atoms): 272 to 1,364 s each on 16 vCPUs (AMD EPYC, Intel Xeon)."]}